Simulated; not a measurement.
{"formula": "Nb6NiRu", "space_group": "Pm-3", "property": "relaxed structure and formation energy", "method": {"name": "r²SCAN", "program": "dft", "known_error": "On magnetic metals in our tests, it missed measured formation enthalpies by 0.08 eV per atom and volumes by 2% on average. Its competing phases and elements may have used any of our builds. Put on one zero, their energies agreed within 0.13 meV per atom in nine of ten, but about one magnetic run in fifty ended in another state."}, "notes": ["A learned potential took the relaxation's first steps, and DFT finished it. No distortion of lower symmetry was looked for, except any that an order of spins or orbitals brings, so the crystal may be unstable against one.", "The hull is built from a list of measured and predicted phases of these elements, in the same method. Most of those were relaxed by a learned potential and then loosely by DFT, which in a few left the potential's cell as it was.", "In our tests the cohesive energies of 22 transition metals missed by 0.4 eV per atom on average, and a compound carries its elements' errors in proportion.", "The states at the Fermi level are averaged over about 0.1 eV.", "The formation energy is relative to bcc Nb, ferromagnetic fcc Ni and hcp Ru.", "Our list of phases has no other structure of this formula, so none was compared."], "caution": "Some of these results are doubtful; see the notes after them.", "structure": {"cell": {"a": 5.109}, "sites": [["Nb", "6f", 0.2506, 0, 0.5], ["Ni", "1a", 0, 0, 0], ["Ru", "1b", 0.5, 0.5, 0.5]], "relaxed_in": "r²SCAN", "before_relaxation": {"source": "a calculated one, made by putting other elements into a structure from the Materials Project or the Crystallography Open Database and relaxing it with the learned potential PET-OMat", "space_group": "Pm-3", "cell": {"a": 5.139}, "sites": [["Nb", "6f", 0.2511, 0, 0.5], ["Ni", "1a", 0, 0, 0], ["Ru", "1b", 0.5, 0.5, 0.5]]}}, "values": {"formation_energy_eV_per_atom": -0.15, "energy_above_hull_meV_per_atom": 42, "cohesive_energy_eV_per_atom": 6.34, "band_gap_eV": 0.0, "states_at_fermi_level_per_eV_per_atom": 0.83, "unenhanced_sommerfeld_coefficient_mJ_per_K2_per_mol_of_atoms": 1.97, "density_g_per_cm3": 8.93, "volume_Å3_per_atom": 16.67, "magnetic_order": "ferromagnetic", "kind_of_order_is_decided_in_this_method": false, "net_moment_μB_per_formula_unit": 0.29, "dimensions_of_bonding": 3, "is_polar": false, "nearest_neighbours_Å": {"Nb–Nb": 2.55, "Nb–Ru": 2.85, "Nb–Ni": 2.86}, "neighbours": {"Nb": "10 Nb (1 at 2.55, 1 at 2.56 and 8 at 3.13 Å), 2 Ru at 2.85 Å and 2 Ni at 2.86 Å", "Ni": "12 Nb at 2.86 Å [icosahedron]", "Ru": "12 Nb at 2.85 Å [icosahedron]"}, "lowest_mixture_of_other_formulas": [{"formula": "Nb2Ni", "space_group": "I4/mcm", "share_of_atoms": 0.375, "formation_energy_eV_per_atom": -0.169, "structure_is_by_analogy": true}, {"formula": "Nb3Ru", "space_group": "P4/mmm", "share_of_atoms": 0.375, "formation_energy_eV_per_atom": -0.247, "structure_is_from": "OQMD"}, {"formula": "Nb7Ru", "space_group": "I4/mmm", "share_of_atoms": 0.25, "formation_energy_eV_per_atom": -0.143, "structure_is_from": "Alexandria"}], "energy_above_that_mixture_meV_per_atom": 42}, "notes_on_the_results": {"notes": ["The magnetic order is undecided, since the lowest states are too close to rank with confidence. DFT often gives a metal weak moments that the real one lacks, so this one's may not be real."]}, "run_times": {"relaxation_and_ground_state": ["The learned potential PET-OMat, first guess at the structure, which DFT may not use (8 atoms): 8 s on 4 vCPUs (AMD EPYC).", "r²SCAN single point, 17 runs: from 5 s (8 atoms, 250 k-points, light settings) to 28 s (8 atoms, 686 k-points, spin-polarised) on 4 vCPUs (AMD EPYC), summing to 4.1 min.", "r²SCAN single point, 3 runs (16 atoms, spin-polarised, light settings): from 10 s (5×5×5 k-mesh) to 15 s (128 k-points) on 16 vCPUs (AMD EPYC), summing to 40 s.", "r²SCAN relaxation (8 atoms, 250 k-points, 4 steps): 10 s on 4 vCPUs (AMD EPYC).", "r²SCAN single point with band energies (8 atoms, 686 k-points, bands at 100 k-points, spin-polarised): 13 s on 16 vCPUs (AMD EPYC).", "Together these used 32 vCPU-minutes."]}}